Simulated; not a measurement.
{"formula": "La3LuSe6", "space_group": "Pnnm", "property": "an insulator's quasiparticle gap, as photoemission measures it", "method": {"name": "G₀W₀, starting from the crystal as relaxed in r²SCAN+rVV10", "program": "dft", "settings": {"start": "r²SCAN"}, "as_run": ["G₀W₀ from r²SCAN, by the DFT code, on the structure that r²SCAN+rVV10 relaxed in the DFT code, with the screening's full dependence on frequency and without spin–orbit coupling or phonons. G₀W₀'s gap includes the effect of the self-energy's off-diagonal terms."], "by_quantity": ["band gap, least direct gap: G₀W₀ from r²SCAN"], "in_general": "One step of many-body perturbation theory corrects a starting functional's band edges for screened exchange and correlation. Excitons, phonons and spin–orbit coupling, which usually lower absorption edges, are left out. Started from r²SCAN it averaged 0.1 eV above 24 simple solids' measured gaps, and started from HSE06 0.3, scattering by 0.2. Those tests extrapolated the basis, where this calculation takes the DFT code's correction for it, and their errors needn't hold where compact d or f levels form a band edge. None of these tests had the self-energy's off-diagonal terms. The DFT code calculates the quasiparticle levels. Our own scripts extrapolate them in k-points, apply the DFT code's correction for the incomplete basis and the effect of its off-diagonal terms, interpolate the corrections onto the crystal's denser bands, and for heavy atoms may estimate spin–orbit coupling from its effect in r²SCAN."}, "caution": "Some of these results are doubtful; see the notes after them.", "values": {"band_gap_by_G₀W₀_from_r²SCAN_in_eV": 1.34, "least_direct_gap_by_G₀W₀_from_r²SCAN_in_eV": 1.34, "excess_of_the_least_direct_gap_over_the_band_gap_by_G₀W₀_from_r²SCAN_in_eV": 0}, "structure": {"cell": {"a": 14.684, "b": 17.66, "c": 4.166}, "sites": [["La", "4g", 0.2483, 0.1003, 0], ["La", "4g", 0.3191, 0.8492, 0], ["La", "4g", 0.4512, 0.2817, 0], ["Lu", "2a", 0, 0, 0], ["Lu", "2c", 0, 0.5, 0], ["Se", "4g", 0.1039, 0.2458, 0], ["Se", "4g", 0.1248, 0.89, 0], ["Se", "4g", 0.1865, 0.71, 0], ["Se", "4g", 0.187, 0.4772, 0], ["Se", "4g", 0.4091, 0.5774, 0], ["Se", "4g", 0.4767, 0.1046, 0]], "relaxed_in": "r²SCAN+rVV10", "starting_structure": "a measured one from the Crystallography Open Database"}, "notes_on_the_results": {"notes": ["G₀W₀ from r²SCAN, by the DFT code, on the structure that r²SCAN+rVV10 relaxed in the DFT code, with the screening's full dependence on frequency and without spin–orbit coupling or phonons. G₀W₀'s gap includes the effect of the self-energy's off-diagonal terms.", "Band gap by G₀W₀: 1.34 eV, direct, at Γ.", "In r²SCAN without rVV10, G₀W₀'s two edge states lie 0.71 eV apart. With bare exact exchange in place of r²SCAN's exchange and correlation they would lie 6.4 eV apart, so screening and the bands' mixing together take back 5.1 eV. The quasiparticles' weights Z are 0.78 at the top and 0.79 at the bottom.", "Convergence: 6 k-points, with the screening and the empty bands cut off at 100 eV, give an unconverged 1.12 eV between the two states that form the edges once the basis is corrected, but before the bands mix. Extrapolating the mesh, from 4 and 6 points, changes that by +0.01 eV. The DFT code's own correction for the incomplete basis, taken from two further runs on that finer mesh, one without it and one with it and with the program's own choice of bands and screening cutoff, changes it by +0.22 eV. The self-energy's off-diagonal terms, which let the bands mix, are from one more run on that mesh, with more bands, and change the gap by −0.02 eV. The numerical error is about ±0.25 eV, mostly from the basis. That error's share from the basis isn't measured for this crystal, but is taken as 40% of the correction, and at least 0.25 eV. That of the mixing is taken as 1% of the gap.", "r²SCAN can mix the empty f levels of La with the d levels, which the off-diagonal terms can undo. The weights Z, the gaps between the same states and any remark on the bands' order are for the states before they mix. The compact f levels of La and Lu converge very slowly with the basis in GW, so where they form a band edge, the gap rests on the DFT code's correction for that basis, and may be off by a few tenths of an eV. But its accuracy isn't established for Lu, where the error may be larger. Spin–orbit coupling narrows r²SCAN's gap by 0.07 eV, and with its effect on each edge G₀W₀ would give about 1.27 eV.", "The self-energy's off-diagonal terms, which G₀W₀ usually leaves out, are included here. They change its band gap by −0.02 eV, and that figure may be off by an amount that isn't measured for this crystal."], "on_the_method": {"caveats": ["r²SCAN can mix the empty f levels of La with the d levels, which the off-diagonal terms can undo. The weights Z, the gaps between the same states and any remark on the bands' order are for the states before they mix. The compact f levels of La and Lu converge very slowly with the basis in GW, so where they form a band edge, the gap rests on the DFT code's correction for that basis, and may be off by a few tenths of an eV. But its accuracy isn't established for Lu, where the error may be larger.", "The self-energy's off-diagonal terms, which G₀W₀ usually leaves out, are included here. They change its band gap by −0.02 eV, and that figure may be off by an amount that isn't measured for this crystal.", "The numerical error is about ±0.25 eV, mostly from the basis. That error's share from the basis isn't measured for this crystal, but is taken as 40% of the correction, and at least 0.25 eV. That of the mixing is taken as 1% of the gap."], "uncertainty_of_the_calculation": {"band gap": "0.25 eV"}}}, "run_times": {"this_calculation": ["G₀W₀@r²SCAN quasiparticle energies with their ground state, 2 runs (40 atoms, 2,761 bands, 100 eV screening cutoff): 3.2 min (4 k-points) and 3.4 min (6 k-points) on 60 vCPUs (AMD EPYC).", "G₀W₀@r²SCAN quasiparticle energies without the basis correction, with their ground state (40 atoms, 6 k-points, 2,761 bands, 100 eV screening cutoff): 14 min on 16 vCPUs (Intel Xeon).", "G₀W₀@r²SCAN quasiparticle energies with the basis correction, with their ground state (40 atoms, 6 k-points, 1,801 bands, 100 eV screening cutoff): 3.0 min on 16 vCPUs (Intel Xeon).", "G₀W₀@r²SCAN quasiparticle energies with the basis correction and off-diagonal terms, with their ground state (40 atoms, 6 k-points, 2,110 bands, 100 eV screening cutoff): 17 min on 16 vCPUs (Intel Xeon).", "r²SCAN+rVV10 single point with band energies (40 atoms, 24 k-points, bands at 3 k-points): 23 s on 16 vCPUs (AMD EPYC).", "r²SCAN single point (40 atoms, 8 k-points): 35 s on 4 vCPUs (AMD EPYC).", "r²SCAN single point (40 atoms, 40 k-points): 27 s on 16 vCPUs (AMD EPYC).", "r²SCAN single point with band energies, 2 runs (40 atoms, 24 k-points): 25 s (bands at 5 k-points) and 65 s (bands at 68 k-points) on 16 vCPUs (AMD EPYC).", "r²SCAN+SOC single point with band energies (40 atoms, 20 k-points, with a search for the band edges over many further k-points): 3.0 min on 16 vCPUs (AMD EPYC).", "Together these used 17 vCPU-hours."]}}